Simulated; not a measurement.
{"formula": "InAl4Se7", "space_group": "Pmn2_1", "property": "magnetic ground state among collinear orders", "method": {"name": "r²SCAN+rVV10", "program": "dft", "known_error": "On insulators without a U in our tests, it told rightly whether a magnet has a net moment or is an antiferromagnet in 124 of 135, missed measured ordered moments by 0.4 μB on average, and gave an order to 9 of 22 that really have none. Its competing phases and elements may have used any of our builds. Put on one zero, their energies agreed within 0.13 meV per atom in nine of ten, but about one magnetic run in fifty ended in another state."}, "notes": ["The moments are spins alone, and a site's is that within a sphere whose radius is about 0.4 of its atom's shortest bond.", "A label such as Se1 counts that element's sites, in the structure's order."], "caution": "Some of these results are doubtful; see the notes after them.", "structure": {"cell": {"a": 15.577, "b": 6.63, "c": 6.303}, "sites": [["In", "2a", 0, 0.0666, 0], ["Al", "4b", 0.1243, 0.3424, 0.4841], ["Al", "4b", 0.2443, 0.8205, 0.4924], ["Se", "2a", 0, 0.1411, 0.5685], ["Se", "4b", 0.1184, 0.6717, 0.6112], ["Se", "4b", 0.1244, 0.3386, 0.0997], ["Se", "4b", 0.2468, 0.8302, 0.1048]], "relaxed_in": "r²SCAN+rVV10", "starting_structure": "a calculated one from the Alexandria database"}, "values": {"magnetic_order": "antiferromagnetic", "kind_of_order_is_decided_in_this_method": true, "net_moment_μB_per_formula_unit": 0.0, "site_moments_μB": {"In": [0.21, -0.21], "Se1": [0.06, -0.06], "Se3": [0.08, -0.08]}, "list_of_orders": [{"order": "the ground state's order (spins opposed in none of the In–In pairs at 6.30 Å, all at 6.63 Å and all at 8.45 Å)", "energy_meV_per_magnetic_atom": -3.7}, {"order": "spins opposed in none of the In–In pairs at 6.30 Å, all at 6.63 Å and none at 8.45 Å", "energy_meV_per_magnetic_atom": -3.5}, {"order": "spins opposed in none of the In–In pairs at 6.30 Å, all at 6.63 Å and half at 8.45 Å", "energy_meV_per_magnetic_atom": -3.4}, {"order": "spins opposed in all of the In–In pairs at 6.30 Å, none at 6.63 Å and half at 8.45 Å", "energy_meV_per_magnetic_atom": -0.3}, {"order": "parallel spins", "energy_meV_per_magnetic_atom": 0}]}, "ground_state": {"method": "r²SCAN+rVV10", "program": "dft", "energy_above_hull_meV_per_atom": 82}, "notes_on_the_results": {"notes": ["By their coarse meshes of k-points, the list's energies can be several meV off.", "Spins are parallel out to 6.30 Å, and opposed in all of the In–In pairs at 6.63 Å and in all at 8.45 Å. The spins form alternating (012) layers, 2.8 Å apart. With its spins parallel, the net moment is 1.00 μB per formula unit, which counts the spin outside the spheres too.", "This is the lowest state found from nine collinear starts. The list's distances and energies, per In, are from rougher runs with fewer k-points, on the structure relaxed from parallel spins. With the full k-points, and relaxed only where that promised a gain, this state lies 3.1 meV per In below parallel spins. Relaxing this order promised next to no gain, so its structure is the one to which the parallel start relaxed. The list leaves out further states, from −0.2 up.", "Where a spin is spread over several atoms, as here, the gap in r²SCAN+rVV10 was typically about half of HSE06's in our tests."]}}